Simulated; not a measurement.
{"formula": "NaTlNpCl5", "space_group": "C2/c", "property": "magnetic ground state among collinear orders", "method": {"name": "r²SCAN+U (U = 1 eV on Np)", "program": "dft", "known_error": "Our tests don't give its error for the magnetic order of a compound of Np or Pu, and it can choose the wrong order, or give one to a crystal that really has none."}, "notes": ["The moments are spins alone, and a site's is that within a sphere whose radius is about 0.4 of its atom's shortest bond.", "The values with spin–orbit coupling rest on a further run, with no atom moved and the spins started along c. All the others leave it out. A small change in an actinide's spin doesn't show that the coupling matters little.", "The moments on neptunium are the spins alone, without the orbital moment, which opposes the spin and is usually as large or larger. The real moments on neptunium, and their order, may be quite different, or they may vanish.", "With spin–orbit coupling a gap in r²SCAN+U is usually too narrow, so it needn't be nearer the real one than the gap without."], "caution": "Some of these results are doubtful; see the notes after them.", "values": {"magnetic_order": "ferromagnetic", "kind_of_order_is_decided_in_this_method": false, "net_moment_μB_per_formula_unit": 4.0, "magnetisation_T": 0.18, "site_moments_μB": {"Np": 3.7}, "with_spin_orbit": {"sizes_of_spin_moments_μB": {"Np": 3.57}, "net_spin_moment_μB_per_formula_unit": 3.88}, "without_it_on_the_same_k_points": {"sizes_of_spin_moments_μB": {"Np": 3.7}, "net_spin_moment_μB_per_formula_unit": 4.0}, "list_of_orders": [{"order": "spins opposed in none of the Np–Np pairs at 4.99 Å and all at 7.77 Å", "energy_meV_per_magnetic_atom": -0.9}, {"order": "spins opposed in none of the Np–Np pairs at 4.99 Å and half at 7.77 Å", "energy_meV_per_magnetic_atom": -0.6}, {"order": "spins opposed in half of the Np–Np pairs at 4.99 Å and none at 7.77 Å", "energy_meV_per_magnetic_atom": -0.6}, {"order": "spins opposed in half of the Np–Np pairs at 4.99 Å and all at 7.77 Å", "energy_meV_per_magnetic_atom": -0.6}, {"order": "spins opposed in all of the Np–Np pairs at 4.99 Å and all at 7.77 Å", "energy_meV_per_magnetic_atom": -0.1}, {"order": "parallel spins", "energy_meV_per_magnetic_atom": 0}]}, "structure": {"cell": {"a": 8.78, "b": 12.819, "c": 9.981, "beta": 109.74}, "sites": [["Na", "4e", 0, 0.3213, 0.25], ["Tl", "4e", 0, 0.6408, 0.25], ["Np", "4a", 0, 0, 0], ["Cl", "4e", 0, 0.9037, 0.25], ["Cl", "8f", 0.1253, 0.1882, 0.1148], ["Cl", "8f", 0.1838, 0.445, 0.4569]], "relaxed_in": "r²SCAN+U (U = 1 eV on Np)", "starting_structure": "a calculated one from the Alexandria database"}, "ground_state": {"method": "r²SCAN+U", "program": "dft", "energy_above_hull_meV_per_atom": 81}, "notes_on_the_results": {"notes": ["By their coarse meshes of k-points, the list's energies can be several meV off.", "The magnetic order is undecided, since the lowest states are too close to rank with confidence. One of them has opposed spins and no net moment, and the values are for another.", "This is the lowest state found from seven collinear starts. The list's distances and energies, per Np, are from rougher runs with fewer k-points, on the structure relaxed from parallel spins. With the full k-points, and relaxed only where that promised a gain, the best other state lies within 0.1 meV per Np of it. In the rougher runs, an opposed order at +0.1 meV per Np has a gap in r²SCAN+U that is 0.11 eV wider than parallel spins'. The list leaves out further states, from +0.1 up.", "The electrons with a U may settle in several states, and this is the lowest that a search found in this cell."]}}